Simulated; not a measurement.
{"formula": "Ni31Si12", "space_group": "P321", "property": "the elastic constants, and the bulk, shear and Young's moduli, in a hybrid", "method": {"name": "small strains in a hybrid, starting from the crystal as relaxed in r²SCANh", "program": "dft", "run_in": "r²SCANh", "as_run": ["The DFT code strained the relaxed crystal in r²SCANh. Its stresses are corrected for a coarse k-mesh by runs of r²SCAN. r²SCAN has next to no gap there, so a second coarse mesh checks that correction. With unscreened exchange a metal's shear constants may be further off."], "in_general": "The crystal is strained slightly along each independent direction, in the hybrid that relaxed it and its own magnetic order. Each cell's atoms are relaxed on a coarse k-mesh, and r²SCAN's change of stress on a fine one corrects for that, except in a magnetic or correlated insulator, or where a strain nearly closes r²SCAN's gap. The moduli are Hill's means at 0 K. The DFT code relaxes the crystal and each strained cell's atoms, and gives the stresses. Our own scripts combine them and fit the constants.", "caveats": ["Those differ slightly, which adds to the error of any difference between the runs, and can by itself fail a check."]}, "caution": "Some of these results are doubtful; see the notes after them.", "values": {"bulk_modulus_in_GPa": 229, "shear_modulus_in_GPa": 75, "Young's_modulus_in_GPa": 203}, "structure": {"cell": {"a": 6.559, "c": 12.15}, "sites": [["Ni", "1a", 0, 0, 0], ["Ni", "2c", 0, 0, 0.4029], ["Ni", "2d", "1/3", "2/3", 0.0639], ["Ni", "2d", "1/3", "2/3", 0.5745], ["Ni", "6g", 0.0364, 0.3587, 0.1942], ["Ni", "6g", 0.0386, 0.7029, 0.6976], ["Ni", "6g", 0.0615, 0.6926, 0.9036], ["Ni", "6g", 0.0815, 0.4141, 0.4051], ["Si", "2c", 0, 0, 0.2077], ["Si", "2d", "1/3", "2/3", 0.2742], ["Si", "2d", "1/3", "2/3", 0.7762], ["Si", "3e", 0.3507, 0, 0], ["Si", "3f", 0.6815, 0, 0.5]], "relaxed_in": "r²SCANh", "starting_structure": "a measured one from the Crystallography Open Database"}, "notes_on_the_results": {"notes": ["The DFT code strained the relaxed crystal in r²SCANh. Its stresses are corrected for a coarse k-mesh by runs of r²SCAN. r²SCAN has next to no gap there, so a second coarse mesh checks that correction. With unscreened exchange a metal's shear constants may be further off.", "Elastic constants in GPa (atoms relaxed under strains of about 2%, x along a and y in the plane of a and b): C₁₁ = 343, C₁₂ = 188, C₁₃ = 168, C₃₃ = 327, C₄₄ = 68.2, C₁₄ = −3.1.", "A polycrystal, by Hill's mean: bulk modulus 229 GPa, shear modulus 75.2 GPa, Young's modulus 203 GPa, Poisson's ratio 0.35.", "With 18 k-points on the coarse mesh in place of 9, the bulk and shear moduli are 229 and 76.4 GPa, and single strains' stiffnesses move by up to 5%.", "Held at r²SCANh's lattice and not its own, and with its atoms relaxed, r²SCAN gives a bulk modulus of 236 GPa and a shear modulus of 78.8 GPa."], "on_the_method": {"caveats": ["With 18 k-points on the coarse mesh in place of 9, the bulk and shear moduli are 229 and 76.4 GPa, and single strains' stiffnesses move by up to 5%."]}}, "run_times": {"this_calculation": ["r²SCAN relaxation in a fixed cell for the elastic constants, 5 runs (43 atoms, 405 k-points, 5 steps): 8.5 to 35 min each on 16 vCPUs (AMD EPYC), summing to 2.3 h.", "r²SCANh relaxation in a fixed cell for the elastic constants, 2 runs (43 atoms, 9 k-points, 6 steps): 13 to 14 min each on 32 vCPUs.", "r²SCANh relaxation in a fixed cell for the elastic constants, 2 runs (43 atoms, 9 k-points): 13 min (5 steps) and 18 min (6 steps) on 16 vCPUs (AMD EPYC).", "r²SCAN single point for the elastic constants, 8 runs (43 atoms): from 20 s (9 k-points) to 35 s (18 k-points) on 4 vCPUs (AMD EPYC), summing to 3.7 min.", "r²SCAN single point for the elastic constants, 4 runs (43 atoms, 405 k-points): 8.0 to 17 min each on 16 vCPUs (Intel Xeon), summing to 48 min.", "r²SCANh single point for the elastic constants, 4 runs (43 atoms, 18 k-points): 3.6 to 4.6 min each on 32 vCPUs (AMD EPYC), summing to 16 min.", "Together these used 81 vCPU-hours."]}}